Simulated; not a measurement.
{"conductor": "NiAl (CsCl type)", "boundary": "Σ3 (112)[1-10] symmetric tilt boundary", "disorientation_deg": 60.0, "guest": "P in place of Ni", "series": ["The resistance that guests add to the Σ3 (112)[1-10] symmetric tilt boundary of NiAl (CsCl type)", "The resistance that P adds to conductors' grain boundaries"], "method": "Landauer transmission at zero bias between two semi-infinite perfect crystals, from plane-wave PAW DFT in our DFT code, in r²SCAN, PBEsol and LAK (the meta-GGA of Lebeda, Aschebrock and Kümmel), all on one structure. The junction's potential comes from a slab of 86 atoms, with about 15 Å or more of each crystal, k-points that span 38 Å or more, a Gaussian smearing of 0.1 eV and no search for lower electronic states. Each crystal's potential comes from a bulk run of its own. The plane waves fade out smoothly around 480 eV in r²SCAN, 360 eV in PBEsol and 570 eV in LAK. The conductance per area, G, is averaged over the electrons' energies at 300 K, with the atoms at rest, and is summed over 922 inequivalent k-points in r²SCAN, which the program refined. With G₁ and G₂ the perfect crystals' ballistic conductances, the specific resistance is 1/G − (1/G₁ + 1/G₂)/2, a formula that takes the arriving electrons' directions to be randomised. 1 fΩ m² is 10⁻¹⁵ Ω m². Those sizes and methods are of the cell with 4.98 guests per nm². The clean boundary has the same cutoffs, in its own repeat.", "structure_found_by": "The clean boundary is flat, ordered and at 0 K. 1,011 trials on interatomic potentials, ranked by the learned potential PET-MAD, proposed its forms, at the crystal's own composition. r²SCAN relaxed the best in a periodic bicrystal, whose boundaries are about 13 Å apart, and this is the lowest that ended soundly, or the simplest that ties with it. It was then set between two perfect crystals at r²SCAN's lattice, which were held at the offset of that bicrystal's grains, and r²SCAN relaxed the 20 Å between them again, in a slab with about 7 Å or more of each. At 1.24 guests per nm², a learned potential proposed the guest's sites, r²SCAN relaxed 4 of them, and the lowest sound one was taken. Each denser cell starts from that site in a smaller repeat, with no new search, so it needn't be the lowest form at its coverage, and whether it would form wasn't calculated. Every cell was relaxed as a bicrystal with guests at one of its two boundaries, whose grains could part and slide, and then between perfect crystals as the clean one was. The guests are an ordered array, and not a random one. The dilute guest had no moment over 0.1 μB, so no cell has spin.", "tests": "On 15 ordered grain boundaries in 11 conductors, 25 Å of each crystal in the slab changed the resistance by at most 0.5%. Relaxing a region about 10 Å thicker around each of those boundaries changed its resistance by at most 2%. As a second code, SIESTA with TBtrans repeated 200 of our smaller ordered boundaries in PBEsol, on the same structures and by the same formula. Of those, 95 had a guest, and 183 were drawn at random. It gave no result on 2 more. Our DFT code's whole resistance differed from SIESTA's by a median 1.3%, and by at most 20%. In seven null tests, in which the guest was the host's own atom in a shaken supercell, the resistance came within 1.5% of the clean boundary's, and our margin for a real change is twice that. Without the refined run, what the guests add in the main method moved by a median 0.2% of the clean boundary's resistance, and by at most 3%, in 51 cells of 19 cases. A null test at copper's coherent twin was then 3.6% off, so without that run the margin is 7% at a boundary that reflects under a tenth.", "lab_check": "We found no usable measurement of what a known amount of an impurity adds to a boundary's resistance. On elemental metals' clean boundaries this method missed its lab check, as in earlier studies, since real polycrystals resisted up to several times as much.", "the_dilute_site": {"about": "In r²SCAN, PBEsol and RPBE, on r²SCAN's structures, scaled to each method's lattice, at a fixed length and at 0 K. A negative energy favours the boundary over the guest's lowest such site in the bulk. In 20 tests, twice the area moved such an energy by about 0.04 eV on average (3 to 6% of the mean size), and by 0.2 eV at most. The lab check above isn't of these energies.", "sort": "in place of Ni", "distance_from_the_boundary's_plane_A": 0.64, "segregation_energy_eV": {"r²SCAN": -0.8, "PBEsol": -0.76, "RPBE": -0.69}}, "by_coverage": [{"guests_per_nm2": 1.24, "guests'_spacing_along_their_rows_and_between_those_A": [9.5, 8.5], "doubts": ["Some of these results are doubtful; see the notes after them."], "results": {"r²SCAN": {"specific_resistance_fOhm_m2": 0.477, "conductance_per_fOhm_m2": 0.6983, "perfect_crystal's_ballistic_conductance_per_fOhm_m2": 1.05, "percent_of_channels_reflected": 33.3, "program's_estimate_of_the_k_sum's_error_in_the_conductance_percent": 0.7}, "PBEsol": {"specific_resistance_fOhm_m2": 0.461, "conductance_per_fOhm_m2": 0.7081, "perfect_crystal's_ballistic_conductance_per_fOhm_m2": 1.05, "percent_of_channels_reflected": 32.6, "program's_estimate_of_the_k_sum's_error_in_the_conductance_percent": 0.8}, "LAK": {"specific_resistance_fOhm_m2": 0.497, "conductance_per_fOhm_m2": 0.6877, "perfect_crystal's_ballistic_conductance_per_fOhm_m2": 1.05, "percent_of_channels_reflected": 34.2, "program's_estimate_of_the_k_sum's_error_in_the_conductance_percent": 0.7}}, "clean_boundary's_specific_resistance_fOhm_m2": {"r²SCAN": 0.291, "PBEsol": 0.281, "LAK": 0.306}, "added_resistance_fOhm_m2": {"r²SCAN": 0.186, "PBEsol": 0.18, "LAK": 0.191}, "added_as_percent_of_the_clean": {"r²SCAN": 64, "PBEsol": 64, "LAK": 63}, "agreement": "All 3 methods with a value have it raise the resistance, by 63% to 64%.", "in_r²SCAN": {"guest's_neighbours_within_1.25_times_its_shortest_bonds_A": {"Ni": [2.14, 2.41, 2.42], "Al": [2.37, 2.6, 2.6, 2.7, 2.7, 2.72]}, "widening_over_the_clean_boundary_A": 0.05, "grains'_slide_from_the_start_A": 0.1, "largest_change_in_a_distance_under_3.5_A_from_the_start_A": 0.04, "guest's_Bader_charge_e": -1.74}, "notes_on_the_results": {"doubts": ["In r²SCAN and PBEsol and LAK this cell or the clean one lacks the second, refined self-consistent run, so their difference is less sure."]}}, {"guests_per_nm2": 2.49, "guests'_spacing_along_their_rows_and_between_those_A": [6.4, 6.3], "doubts": ["Some of these results are doubtful; see the notes after them."], "results": {"r²SCAN": {"specific_resistance_fOhm_m2": 0.741, "conductance_per_fOhm_m2": 0.5894, "perfect_crystal's_ballistic_conductance_per_fOhm_m2": 1.05, "percent_of_channels_reflected": 43.7, "program's_estimate_of_the_k_sum's_error_in_the_conductance_percent": 0.8}, "PBEsol": {"specific_resistance_fOhm_m2": 0.709, "conductance_per_fOhm_m2": 0.6022, "perfect_crystal's_ballistic_conductance_per_fOhm_m2": 1.05, "percent_of_channels_reflected": 42.7, "program's_estimate_of_the_k_sum's_error_in_the_conductance_percent": 0.6}, "LAK": {"specific_resistance_fOhm_m2": 0.769, "conductance_per_fOhm_m2": 0.5794, "perfect_crystal's_ballistic_conductance_per_fOhm_m2": 1.05, "percent_of_channels_reflected": 44.6, "program's_estimate_of_the_k_sum's_error_in_the_conductance_percent": 0.7}}, "clean_boundary's_specific_resistance_fOhm_m2": {"r²SCAN": 0.291, "PBEsol": 0.281, "LAK": 0.306}, "added_resistance_fOhm_m2": {"r²SCAN": 0.45, "PBEsol": 0.428, "LAK": 0.463}, "added_as_percent_of_the_clean": {"r²SCAN": 155, "PBEsol": 153, "LAK": 151}, "agreement": "All 3 methods with a value have it raise the resistance, by 151% to 155%.", "in_r²SCAN": {"guest's_neighbours_within_1.25_times_its_shortest_bonds_A": {"Ni": [2.14, 2.41, 2.41], "Al": [2.34, 2.59, 2.59, 2.6, 2.75, 2.76]}, "widening_over_the_clean_boundary_A": 0.13, "grains'_slide_from_the_start_A": 0.3, "largest_change_in_a_distance_under_3.5_A_from_the_start_A": 0.24, "guest's_Bader_charge_e": -1.78}, "notes_on_the_results": {"doubts": ["In r²SCAN and PBEsol and LAK this cell or the clean one lacks the second, refined self-consistent run, so their difference is less sure."]}}, {"guests_per_nm2": 4.98, "guests'_spacing_along_their_rows_and_between_those_A": [4.0, 5.0], "doubts": ["Some of these results are doubtful; see the notes after them."], "results": {"r²SCAN": {"specific_resistance_fOhm_m2": 1.28, "conductance_per_fOhm_m2": 0.4482, "perfect_crystal's_ballistic_conductance_per_fOhm_m2": 1.05, "percent_of_channels_reflected": 57.2, "program's_estimate_of_the_k_sum's_error_in_the_conductance_percent": 0.7}, "PBEsol": {"specific_resistance_fOhm_m2": 1.21, "conductance_per_fOhm_m2": 0.4633, "perfect_crystal's_ballistic_conductance_per_fOhm_m2": 1.05, "percent_of_channels_reflected": 55.9, "program's_estimate_of_the_k_sum's_error_in_the_conductance_percent": 0.7}, "LAK": {"specific_resistance_fOhm_m2": 1.34, "conductance_per_fOhm_m2": 0.4363, "perfect_crystal's_ballistic_conductance_per_fOhm_m2": 1.05, "percent_of_channels_reflected": 58.3, "program's_estimate_of_the_k_sum's_error_in_the_conductance_percent": 0.8}}, "clean_boundary's_specific_resistance_fOhm_m2": {"r²SCAN": 0.291, "PBEsol": 0.281, "LAK": 0.306}, "added_resistance_fOhm_m2": {"r²SCAN": 0.985, "PBEsol": 0.925, "LAK": 1.03}, "added_as_percent_of_the_clean": {"r²SCAN": 339, "PBEsol": 330, "LAK": 337}, "agreement": "All 3 methods with a value have it raise the resistance, by 330% to 339%.", "in_r²SCAN": {"guest's_neighbours_within_1.25_times_its_shortest_bonds_A": {"Ni": [2.19, 2.37, 2.37], "Al": [2.43, 2.57, 2.57, 2.59, 2.81, 2.81, 2.84]}, "widening_over_the_clean_boundary_A": 0.28, "grains'_slide_from_the_start_A": 0.39, "largest_change_in_a_distance_under_3.5_A_from_the_start_A": 0.37, "guest's_Bader_charge_e": -1.7}, "notes_on_the_results": {"doubts": ["From its start at the searched site the grains slid by 0.4 Å, and neighbours' distances changed by up to 0.4 Å. So the boundary has changed its form, and the added resistance includes that.", "In r²SCAN and PBEsol and LAK this cell or the clean one lacks the second, refined self-consistent run, so their difference is less sure."]}}], "the_boundary": {"about": "In r²SCAN, for the clean boundary in the periodic bicrystal. A bond joins unlike atoms within 3.1 Å. An atom is disturbed if its neighbours lie, as a root mean square, over a tenth of the shortest bond from their places in either grain.", "lattice_constants_A": [2.864, 2.864, 2.864], "energy_J_m2": 0.427, "excess_volume_A3_per_A2": 0.12, "repeat's_area_A2": 20.1, "the_boundary's_plane_is": "a mirror", "disturbed_atoms_per_nm2": 29.9, "net_bonds_missing_per_nm2": 10.0, "shortest_distances_A": {"bicrystal": {"Al–Al": 2.61, "Al–Ni": 2.43, "Ni–Ni": 2.52}, "bulk": {"Al–Al": 2.86, "Al–Ni": 2.48, "Ni–Ni": 2.86}}}, "structure_at_4.98_guests_per_nm2": {"guest's_place_among_the_atoms_between_counted_from_0": 15, "repeat_in_the_plane_A": [[4.05, 0.0, 0.0], [0.0, 4.9602, 0.0]], "lower_crystal": {"fills_the_heights_below_A": 2.978, "vectors_A": [[4.05, 0.0, 0.0], [0.0, 4.9602, 0.0], [-2.025, 1.6534, 1.1691]], "atoms_A": [["Ni", 1.012, 3.266, 3.562], ["Al", 1.012, 4.092, 5.901]]}, "atoms_between_A": [["Al", 1.012, 0.779, 3.562], ["Ni", 1.012, 3.266, 3.555], ["Al", 3.037, 2.433, 4.731], ["Ni", 3.037, 4.909, 4.749], ["Al", 1.012, 4.087, 5.916], ["Ni", 1.012, 1.597, 5.886], ["Al", 3.037, 0.77, 7.072], ["Ni", 3.037, 3.245, 7.066], ["Al", 1.012, 2.429, 8.213], ["Ni", 1.012, 4.92, 8.324], ["Ni", 3.037, 1.652, 9.36], ["Al", 3.037, 4.096, 9.406], ["Ni", 1.012, 3.126, 10.566], ["Al", 1.012, 0.674, 10.636], ["Al", 3.037, 2.591, 11.674], ["P", 3.037, 0.327, 12.55], ["Ni", 1.012, 1.489, 12.972], ["Al", 1.012, 3.852, 13.224], ["Al", 3.037, 2.033, 14.501], ["Ni", 3.036, 4.467, 14.579], ["Ni", 1.012, 2.914, 15.534], ["Al", 1.011, 0.427, 15.66], ["Ni", 3.036, 1.212, 16.798], ["Al", 3.036, 3.688, 16.851], ["Al", 1.011, 2.051, 17.967], ["Ni", 1.011, 4.525, 18.005], ["Ni", 3.036, 2.875, 19.151], ["Al", 3.036, 0.403, 19.152], ["Al", 1.011, 3.707, 20.326], ["Ni", 1.011, 1.232, 20.327], ["Al", 3.036, 2.054, 21.492], ["Ni", 3.036, 4.536, 21.497], ["Al", 1.011, 0.396, 22.662], ["Ni", 1.011, 2.874, 22.66]], "upper_crystal": {"fills_the_heights_above_A": 23.246, "vectors_A": [[-4.05, 0.0, 0.0], [0.0, -4.9602, 0.0], [2.025, -1.6534, 1.1691]], "atoms_A": [["Ni", 1.011, 4.529, 17.985], ["Al", 1.011, 3.702, 20.323]]}}, "run_times": ["r²SCAN relaxation between two leads, in our DFT code (58 atoms): 12 s on one H200.", "r²SCAN relaxation of a bicrystal and its third vector, in our DFT code, 2 runs (88 to 176 atoms): 59 to 424 s each on 32 vCPUs (AMD EPYC, Intel Xeon).", "r²SCAN relaxation of a bicrystal and its third vector, in our DFT code, 2 runs (88 to 176 atoms): 11 s each on one H200.", "r²SCAN relaxation between two leads, in our DFT code, 3 runs (58 to 232 atoms): 41 to 330 s each on 32 vCPUs (AMD EPYC).", "r²SCAN transmission in our DFT code, 2 runs (86 to 344 atoms): 40 to 364 s each on one H100.", "PBEsol transmission in our DFT code (344 atoms): 254 s on one H100.", "LAK transmission in our DFT code (344 atoms): 466 s on one H100.", "PBEsol transmission in our DFT code, 3 runs (86 to 172 atoms): 291 to 4,149 s each on 32 vCPUs (AMD EPYC, Intel Xeon).", "LAK transmission in our DFT code, 3 runs (86 to 172 atoms): 248 to 1,459 s each on 32 vCPUs (AMD EPYC, Intel Xeon).", "r²SCAN transmission in our DFT code, 2 runs (86 to 172 atoms): 384 to 2,996 s each on 32 vCPUs (AMD EPYC, Intel Xeon).", "r²SCAN relaxation of a bicrystal and its third vector, in our DFT code, 2 runs (44 atoms): 21 to 76 s each on 16 vCPUs (AMD EPYC)."]}